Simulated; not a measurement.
{"formula": "RhPdPt14", "space_group": "Amm2", "property": "orbital make-up of the electronic states", "method": {"name": "r²SCAN, with Löwdin's projections of the states", "program": "our DFT code", "known_error": "In our tests on 61 crystals, our DFT code and VASP agreed within 0.05 eV on a centre and 1 point on a share nine times in ten, but another choice of orbitals often changes a share by 10 to 60% of itself, and typically moves a centre by 0.1 eV, or by 0.3 for an early metal's d and 0.7 for a metal's p."}, "notes": ["Our DFT code projects the states on free atoms' orbitals, made orthogonal by Löwdin's method, and our own script averages over energy, so counts and shares are approximate.", "A shell's centre is the mean energy of the middle 80% of its filled states, over all its element's atoms, and its marks are the means around their 10% and 90% points. Its count includes its share of the bonds, so a formally empty shell has one too.", "Energies are from the Fermi level, and states are counted down to −12 eV. A shell may have gaps between its marks, so its centre is a mean and needn't be a level. Weight in a distant band can pull a mark far out, and the centre too.", "Densities of states are of both spins, and are converged to about 5%, except beside narrow peaks and in dips. Those at the Fermi level are averaged over about 0.1 eV, so beside a steep edge they take in its tail.", "The rest of the states lies in shells that aren't named, such as most elements' outer s, or in no orbital, as between the atoms. Most metals' empty p shells aren't projected on, so their neighbours' counts and shares take in part of that weight.", "These states are calculated without spin–orbit coupling, which would split Pt 5d.", "The remaining notes are on the crystal's structure and ground state.", "The magnetic orders were compared without spin–orbit coupling, which is strong on Rh, and can change which is lowest.", "r²SCAN can give a metal moments that are too large, or that the real one lacks, and can choose the wrong order."], "structure": {"cell": {"a": 9.218, "b": 5.527, "c": 9.585}, "sites": [["Rh", "2a", 0, 0, 0], ["Pd", "2a", 0, 0, 0.4995], ["Pt", "2b", 0.5, 0, 0.1668], ["Pt", "2b", 0.5, 0, 0.6671], ["Pt", "4c", 0.2461, 0, 0.8343], ["Pt", "4c", 0.2494, 0, 0.3337], ["Pt", "4d", 0, 0.2499, 0.2494], ["Pt", "4e", 0.5, 0.2498, 0.917], ["Pt", "8f", 0.2472, 0.2492, 0.0834]], "relaxed_in": "r²SCAN", "starting_structure": "a calculated one from the Alexandria database"}, "values": {"filled_shells": {"Rh 4d": {"electrons_per_atom": 8.1, "centre_eV": -2.73, "lower_mark_eV": -5.6, "upper_mark_eV": -0.4}, "Pd 4d": {"electrons_per_atom": 9.2, "centre_eV": -2.96, "lower_mark_eV": -5.5, "upper_mark_eV": -0.6}, "Pt 5d": {"electrons_per_atom": 8.9, "centre_eV": -3.4, "lower_mark_eV": -6.1, "upper_mark_eV": -0.6}}, "states_at_the_fermi_level_per_eV_per_atom": 1.51, "mean_states_per_eV_per_atom_in_ranges_from_the_fermi_level": {"−1.5 to 0 eV": 1.36, "−0.3 to 0 eV": 1.64, "0 to 0.3 eV": 1.26, "0 to 1.5 eV": 0.61}, "shares_at_the_fermi_level_percent": {"Pt 5d": 84, "Rh 4d": 7, "Pd 4d": 5, "the rest": 4}, "states_at_the_fermi_level_per_eV_per_atom_of_its_element": {"Rh 4d": 1.75, "Pd 4d": 1.22, "Pt 5d": 1.45}}, "ground_state": {"method": "r²SCAN", "program": "our DFT code", "energy_above_hull_meV_per_atom": 41, "magnetic_order": "ferromagnetic"}, "notes_on_the_results": {"notes": ["Within 1.5 eV of the Fermi level the density of states, per eV and atom and averaged over about 0.1 eV, is highest (1.64) at −0.15 eV. Within 1.5 eV of the Fermi level it is lowest (0.27) at +1.30 eV."]}, "run_times": {"this_property": ["Our DFT code, r²SCAN single point with density of states, 2 runs (16 atoms, 1,372-point k-mesh for the density of states, spin-polarised): 8.4 min (256 k-points) and 17 min (726 k-points) on 16 vCPUs (Intel Xeon)."]}}